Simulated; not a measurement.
{"formula": "Zr4TiBi", "space_group": "C2/c", "property": "Bader charges", "method": {"name": "r²SCAN, with Bader's analysis of the density", "program": "our DFT code", "known_error": "In our tests on over 100 crystals, our DFT code's and VASP's mean charges of an element differed by 0.01 e in the median, and by about 0.3 e at most, in perchlorates, where our DFT code's match a calculation with all the electrons."}, "notes": ["A Bader charge is not an oxidation state: in a salt it's usually smaller, and in an alloy it also counts how the atoms share the space.", "Our own script averages the atoms' charges, and gives any maximum of the density on a bond between two like atoms of a non-metal or metalloid to those atoms.", "Electrons between the atoms, as in an electride, count as an atom's unless the density has a maximum there.", "The values leave out spin–orbit coupling."], "structure": {"cell": {"a": 8.13, "b": 12.748, "c": 5.744, "beta": 111.47}, "sites": [["Zr", "8f", 0.0986, 0.1869, 0.0635], ["Zr", "8f", 0.2109, 0.4111, 0.3579], ["Ti", "4e", 0, 0.9987, 0.25], ["Bi", "4e", 0, 0.6148, 0.25]], "relaxed_in": "r²SCAN", "starting_structure": "a calculated one from the Alexandria database"}, "values": {"mean_charges_e": {"Zr": 0.47, "Ti": -0.42, "Bi": -1.45}, "mean_basin_volumes_Å3": {"Zr": 21.7, "Ti": 18.9, "Bi": 32.9}}, "ground_state": {"method": "r²SCAN", "program": "our DFT code", "energy_above_hull_meV_per_atom": 113, "magnetic_order": "none"}, "run_times": {"this_property": ["Our DFT code, r²SCAN single point with Bader charges (12 atoms, 360 k-points): 41 s on 16 vCPUs (Intel Xeon)."]}}